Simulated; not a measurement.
{"formula": "Zn3BeTe4", "space_group": "P-43m", "property": "point defect", "of": {"defect": "Te vacancy"}, "method": {"name": "DD-RSH-CAM supercell at one k-point, with the atoms held where r²SCAN+rVV10 left them after a search in PBEsol, and corrected for its size", "program": "VASP 6.6.1, with our DFT code for the band gap and the permittivities, and pydefect 0.10.1 for the correction", "known_error": "Seven anion vacancies' levels were 0.2 eV from measured ones on average."}, "notes": ["Charges from +2 to −4 were calculated, in a supercell of 48 atoms whose images lie 10.3 Å apart. There, at one mean-value k-point, away from Γ, VASP relaxed 20 defect structures with PBEsol, and then, with r²SCAN+rVV10, the best at each charge that the defect held. A relaxation stops, often at its first step in the second functional, once it is predicted to gain under 4 meV more in the first or 8 meV in the second, and that gain is counted. One that runs out of steps may have up to 50 meV left. The size correction (after Kumagai and Oba) uses a static permittivity of 9.8.", "VASP then ran DD-RSH-CAM on seven of the defect's structures and on the perfect cell, with the atoms held. Those are the states that were stable in r²SCAN or might become so, and the hybrid hasn't tested any other charge. The valence-band top is the perfect cell's highest level, moved by r²SCAN's step from its k-point to the true top, and the gap of 3.2 eV is DD-RSH-CAM's by our DFT code. These values leave out spin–orbit coupling, which narrows the ground state's gap by 0.28 eV. DD-RSH-CAM's share of exact exchange falls from 100% at short range to 13% at long range, which is the inverse of the crystal's electronic permittivity, and is half way between at 0.4 Å.", "The remaining notes are on the crystal's structure and ground state.", "The gap in r²SCAN+rVV10 is typically 20 to 30% too narrow, by our tests.", "With spin–orbit coupling a gap in r²SCAN+rVV10 is usually too narrow, so it needn't be nearer the real one than the gap without."], "caution": "Some of these results are doubtful; see the notes after them.", "values": {"host_band_gap_eV": 3.15, "stable_charges": [2, 0, -2], "further_charges_may_be_stable": true, "transition_levels": [{"charges": "+2/0", "above_valence_band_eV": 1.02, "below_conduction_band_eV": 2.13}, {"charges": "0/-2", "above_valence_band_eV": 1.92, "below_conduction_band_eV": 1.24}]}, "structure": {"cell": {"a": 5.972}, "sites": [["Zn", "3c", 0, 0.5, 0.5], ["Be", "1a", 0, 0, 0], ["Te", "4e", 0.2393, 0.2393, 0.2393]], "relaxed_in": "r²SCAN+rVV10", "starting_structure": "a calculated one, made by putting other elements into a structure from the Materials Project or the Crystallography Open Database and relaxing it with the learned potential PET-OMat"}, "ground_state": {"method": "r²SCAN+rVV10", "program": "our DFT code", "energy_above_hull_meV_per_atom": 12, "magnetic_order": "none"}, "notes_on_the_results": {"notes": ["The study in r²SCAN has these doubts. A charge more negative than −2 would be unusual for this defect, and isn't counted. Its last electrons may be trapped on the host's atoms beside it. With the Fermi level at the conduction-band bottom, Zn on Te's site and a distant vacancy of Zn together cost 1.3 eV less, so there this vacancy may turn into such a pair. Whether a charge more negative than −2 is stable isn't known, since that turns on an energy that this method can't give. The hybrid ran only on its structures, so a level beside a charge of −3 isn't settled here either.", "As the Fermi level rises through the gap, the defect's charge goes from +2 to 0, then −2. (+2/0) lies 1.02 eV above the valence-band top and 2.13 eV below the conduction-band bottom. It takes more than one electron at once (negative U), and there the charge +1 lies 0.39 eV higher. (0/−2) lies 1.92 eV above the valence-band top and 1.24 eV below the conduction-band bottom. It takes more than one electron at once (negative U), and there the charge −1 lies 0.17 eV higher.", "Counting from the valence-band top, the study from r²SCAN+rVV10's energies, in HSE06's gap of 2.8 eV, has (+2/0) at 0.80 eV; (0/−2) at 1.58 eV; (−2/−3) at 2.63 eV. That puts (+2/0) 1.98 eV, (0/−2) 1.20 eV and (−2/−3) 0.14 eV below HSE06's conduction-band bottom. Not all of that study's levels are settled.", "At a charge of +2, its nearest Be (at first 2.48 Å away) moves about 0.65 Å outwards, and its 3 nearest Zn (at first 2.63 Å away) move about 0.55 Å outwards. At a charge of 0, its nearest Be (at first 2.48 Å away) moves about 0.6 Å outwards, and its 3 nearest Zn (at first 2.63 Å away) move by up to 0.4 Å outwards and 0.7 Å inwards. At a charge of −2, one Zn atom nearby moves 2.3 Å, into the empty site, and then has 1 Be at 2.26 Å and 2 Zn at 2.70 to 2.76 Å.", "At a charge of −2 it has in effect become Zn on Te's site beside a vacancy of Zn. No barrier to that change was calculated, so a plain vacancy may persist, with other levels. Only the nearest neighbours are listed, so longer bonds may be left out."]}, "run_times": {"this_property": ["Our DFT code, r²SCAN DFPT permittivity and Born charges with their ground state (8 atoms, 5×5×5 k-mesh, further k-points of its own for the field's response): 41 s on 4 vCPUs (Intel Xeon 6975P-C).", "Our DFT code, RPA@r²SCAN dielectric matrix at one q-point with its ground state (8 atoms, 4 k-points, 889 empty bands, 150 eV screening cutoff): 7 s on 16 vCPUs (AMD EPYC).", "Our DFT code, DD-RSH-CAM single point (8 atoms, 54 k-points): 14 s on 16 vCPUs (AMD EPYC).", "Our DFT code, r²SCAN single point, 2 runs (8 atoms): 6 s (54 k-points) and 8 s (256 k-points) on 4 vCPUs (AMD EPYC).", "Our DFT code, r²SCAN single point with band energies, 2 runs (8 atoms, 54 k-points): 5 s (bands at 4 k-points) and 8 s (bands at 19 k-points) on 4 vCPUs (AMD EPYC).", "Our DFT code, HSE06 single point (8 atoms, 54 k-points): 18 s on 16 vCPUs (AMD EPYC).", "Our DFT code, r²SCAN single point with band energies (8 atoms, 5×5×5 k-mesh, bands at 4 k-points): 9 s on 4 vCPUs (AMD EPYC).", "Our DFT code, r²SCAN DFPT Γ-point phonons, permittivity and Born charges with their ground state (8 atoms, 5×5×5 k-mesh, further k-points of its own for the field's response): 93 s on 4 vCPUs (Intel Xeon Platinum 8124M).", "pydefect, finite-size charge corrections, 28 runs: 2 to 4 s each on 4 vCPUs, summing to 66 s.", "Its runs, timed or not, include those on the perfect crystal, and the semilocal search for the defect's structures."]}}